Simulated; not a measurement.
{"formula": "ZrIn3", "space_group": "I4/mmm", "property": "shifts of the vibrations at Γ with pressure", "method": {"name": "harmonic modes at Γ, from force constants by perturbation theory in r²SCAN, in cells with 2% less and more volume, with the shape and atoms relaxed", "program": "Our DFT code, with our own scripts for the modes and their slopes", "known_error": "In our only test on a metal, Sb, the slope was nearly twice the measured one, while in 14 insulators without moments, half of 62 measured slopes, all under 10 cm⁻¹ per GPa, were met within 0.4."}, "notes": ["A Grüneisen parameter is −d ln ν/d ln V, and a slope is that times the frequency over the bulk modulus, both at zero pressure and 0 K.", "In our tests, two codes' Grüneisen parameters differed by up to 0.15 for lines above 170 cm⁻¹, and mostly by up to 0.4 for those from 90 to 150, and none under 90 was compared. For a line near 90 cm⁻¹ that pressure softens fast, they were −5.9 and −4.4.", "In our tests on 20 non-magnetic metals in r²SCAN, 1.5 times the k-points along each axis changed the highest line's Grüneisen parameter by 3% or less in 18, and by 10 and 14% in the other two.", "The k-points can move a metal's low modes far: in our tests a denser mesh raised one by half in one metal, and made a large imaginary one real in another."], "caution": "Some of these results are doubtful; see the notes after them.", "values": {"highest_mode_slope_cm-1_per_GPa": 3.8, "highest_mode_gruneisen_parameter": 1.77, "least_gruneisen_parameter_of_modes_from_50_cm-1": 1.77, "modes": [{"frequency_cm-1": 76, "symmetry": "Eu", "allowed_in": "infrared", "gruneisen_parameter": 2.9, "slope_cm-1_per_GPa": 2.5, "kinetic_energy_and_motion": "In 80%, Zr 20%"}, {"frequency_cm-1": 79, "symmetry": "A2u", "allowed_in": "infrared", "gruneisen_parameter": 2.2, "slope_cm-1_per_GPa": 2.0, "kinetic_energy_and_motion": "In 65%, Zr 35%"}, {"frequency_cm-1": 92, "symmetry": "B1g", "allowed_in": "Raman", "gruneisen_parameter": 2.3, "slope_cm-1_per_GPa": 2.5, "kinetic_energy_and_motion": "In 100%"}, {"frequency_cm-1": 144, "symmetry": "Eg", "allowed_in": "Raman", "gruneisen_parameter": 1.8, "slope_cm-1_per_GPa": 3.1, "kinetic_energy_and_motion": "In 100%"}, {"frequency_cm-1": 163, "symmetry": "A2u", "allowed_in": "infrared", "gruneisen_parameter": 2.2, "slope_cm-1_per_GPa": 4.3, "kinetic_energy_and_motion": "In 56%, Zr 44%"}, {"frequency_cm-1": 185, "symmetry": "Eu", "allowed_in": "infrared", "gruneisen_parameter": 1.77, "slope_cm-1_per_GPa": 3.8, "kinetic_energy_and_motion": "Zr 59%, In 41%"}], "bulk_modulus_GPa": 85, "percent_change_of_axes_for_1_percent_of_volume": {"a": 0.31, "c": 0.38}}, "structure": {"cell": {"a": 4.255, "c": 9.888}, "sites": [["Zr", "2a", 0, 0, 0], ["In", "2b", 0, 0, 0.5], ["In", "4d", 0, 0.5, 0.25]], "relaxed_in": "r²SCAN", "starting_structure": "a calculated one from the Materials Project"}, "ground_state": {"method": "r²SCAN", "program": "our DFT code", "energy_above_hull_meV_per_atom": 0, "magnetic_order": "none"}, "notes_on_the_results": {"notes": ["If it's really a metal, free electrons largely hide the infrared lines.", "A separate calculation of its harmonic spectrum, by frozen waves, found no imaginary mode at its own wavevectors.", "The remaining notes are on the crystal's structure and ground state.", "Only estimates put some other structures of this formula higher, so one may still be lower. They rest partly on a stored DFT result in ABINIT's r²SCAN, shifted by a fit to the scale of our DFT code's r²SCAN, and partly on a structure that a learned potential relaxed, and DFT didn't."]}, "run_times": {"this_property": ["Our DFT code, r²SCAN relaxation in a fixed cell, 5 runs (4 atoms, 3,087 k-points, 1 step): 8 to 10 s each on 16 vCPUs (AMD EPYC), summing to 46 s.", "Our DFT code, r²SCAN DFPT Γ-point phonons with their ground state, 3 runs (4 atoms, 2,304 k-points): 2.4 to 3.1 min each on 16 vCPUs (AMD EPYC), summing to 8.4 min.", "Together these used 2.4 vCPU-hours."]}}